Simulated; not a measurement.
{"formula": "NaTl3Cu4Te2O12", "space_group": "C2/m", "property": "relaxed structure and formation energy", "method": {"name": "r²SCAN", "program": "our DFT code", "known_error": "On oxides and halides in our tests, it missed measured formation enthalpies by 0.07 eV per atom and volumes by 1% on average. Its competing phases and elements may have used any of our builds. Put on one zero, their energies agreed within 0.13 meV per atom in nine of ten, but about one magnetic run in fifty ended in another state."}, "notes": ["A learned potential took the relaxation's first steps, and DFT finished it. No distortion of lower symmetry was looked for, except any that an order of spins or orbitals brings, so the crystal may be unstable against one.", "The values with spin–orbit coupling rest on a further run, with no atom moved and the spins started along c. All the others leave it out. In our tests on six compounds, our DFT code and VASP differed by 0.01 eV per atom on average in the coupling's effect on the formation energy.", "The hull is built from a list of measured and predicted phases of these elements, in the same method. Most of those were relaxed by a learned potential and then loosely by DFT, which in a few left the potential's cell as it was.", "In our tests the cohesive energies of 22 transition metals missed by 0.4 eV per atom on average, and a compound carries its elements' errors in proportion.", "Without spin–orbit coupling, which lowers free atoms of Tl, Pb, Bi and Po, the cohesive energy is too high.", "A label such as Tl1 counts that element's sites, in the structure's order.", "Our list of phases has no other structure of this formula, so none was compared.", "r²SCAN binds monovalent Cu in oxides too weakly against divalent Cu and the metal, by about 0.1 eV for each Cu atom in our test against measurement. So it makes Cu₂O unstable against CuO and Cu, though the real one is stable.", "Its gap is called direct or indirect in the zone of the magnetic cell, which is twice as large as the crystal's primitive cell and folds its bands.", "r²SCAN can choose the wrong magnetic order, or give one to a crystal that really has none."], "caution": "Some of these results are doubtful; see the notes after them.", "values": {"formation_energy_eV_per_atom": -1.001, "energy_above_hull_meV_per_atom": 10, "cohesive_energy_eV_per_atom": 3.8, "band_gap_eV": 1.24, "gap_is_direct": false, "least_direct_gap_eV": 1.27, "density_g_per_cm3": 7.2, "volume_Å3_per_atom": 14.03, "magnetic_order": "antiferromagnetic", "kind_of_order_is_decided_in_this_method": true, "net_moment_μB_per_formula_unit": 0.0, "formation_energy_with_spin_orbit_eV_per_atom": -0.973, "band_gap_with_spin_orbit_eV": 1.22, "dimensions_of_bonding": 3, "is_polar": false, "nearest_neighbours_Å": {"Te–O": 1.88, "Cu–O": 1.95, "Na–O": 2.37, "Tl–O": 2.6}, "neighbours": {"Na": "6 O (2 at 2.37 and 4 at 2.47 Å) [NaO₆ octahedron, angles 70 to 110°]", "Tl1": "6 O (2 at 2.80 and 4 at 3.07 Å) and 4 Tl at 3.51 Å", "Tl2": "6 O (2 at 2.60, 2 at 2.82 and 2 at 3.04 Å), 2 Cu at 3.43 Å, 2 Tl at 3.51 Å and 2 Na at 3.51 Å [2 more O at 3.62 Å]", "Cu": "6 O (4 at 1.95 to 2.00 and 2 at 2.57 to 2.64 Å)", "Te": "6 O at 1.88 to 2.00 Å [TeO₆ octahedron, angles 82 to 93°]", "O1": "1 Te at 1.88 Å, 1 Na at 2.37 Å, 2 Cu at 2.57 Å and 2 Tl at 2.82 Å", "O2": "2 Cu at 1.97 Å, 1 Te at 2.00 Å and 1 Tl at 2.80 Å", "O3": "1 Te at 1.94 Å, 2 Cu at 1.95 and 2.64 Å, 1 Na at 2.47 Å and 1 Tl at 2.60 Å", "O4": "1 Te at 1.97 Å, 2 Cu at 1.97 and 2.00 Å and 2 Tl at 3.04 and 3.07 Å"}, "shortest_distances_of_other_pairs_Å": {"Cu–Cu": 2.94, "Na–Cu": 3.4}, "lowest_mixture_of_other_formulas": [{"formula": "Tl2TeO4", "space_group": "C2/c", "share_of_atoms": 0.477, "formation_energy_eV_per_atom": -1.008, "structure_is_from": "our own calculations"}, {"formula": "CuO", "space_group": "C2/c", "share_of_atoms": 0.273, "formation_energy_eV_per_atom": -0.771, "structure_is_from": "the Materials Project"}, {"formula": "Na2Cu2TeO6", "space_group": "C2/m", "share_of_atoms": 0.25, "formation_energy_eV_per_atom": -1.279, "structure_is_from": "the Materials Project"}], "energy_above_that_mixture_meV_per_atom": 10}, "structure": {"cell": {"a": 13.003, "b": 9.377, "c": 5.236, "beta": 104.82}, "sites": [["Na", "2a", 0, 0, 0], ["Tl", "2b", 0, 0.5, 0], ["Tl", "4h", 0, 0.2501, 0.5], ["Cu", "8j", 0.2368, 0.1639, 0.2594], ["Te", "4i", 0.2128, 0, 0.764], ["O", "4i", 0.1116, 0, 0.4352], ["O", "4i", 0.3046, 0, 0.1333], ["O", "8j", 0.1415, 0.1505, 0.9062], ["O", "8j", 0.1981, 0.3567, 0.352]], "relaxed_in": "r²SCAN", "before_relaxation": {"source": "a calculated one from the Materials Project", "space_group": "C2/m", "cell": {"a": 13.155, "b": 9.488, "c": 5.315, "beta": 104.68}, "sites": [["Na", "2a", 0, 0, 0], ["Tl", "2b", 0, 0.5, 0], ["Tl", "4h", 0, 0.2511, 0.5], ["Cu", "8j", 0.2369, 0.1637, 0.2561], ["Te", "4i", 0.2138, 0, 0.7605], ["O", "4i", 0.1137, 0, 0.4306], ["O", "4i", 0.3051, 0, 0.1314], ["O", "8j", 0.1421, 0.1507, 0.902], ["O", "8j", 0.1958, 0.3558, 0.354]]}}, "notes_on_the_results": {"notes": ["Through its 6 O, Na shares edges with 4 Tl, 4 Cu and 2 Te, and corners with 4 Cu and 2 Te. Through its 6 O, Tl1 shares faces with 2 Te, and corners with 4 Tl (Tl–O–Tl 70°) and 12 Cu. Through its 6 O, Tl2 shares edges with 2 Na, 1 Tl, 4 Cu and 2 Te, and corners with 2 Tl (Tl–O–Tl 70°), 4 Cu and 2 Te. Through its 6 O, Cu shares edges with 1 Na, 2 Tl, 3 Cu and 3 Te, and corners with 1 Na and 5 Tl. Through its 6 O, Te shares a face with 1 Tl, edges with 1 Na, 2 Tl and 6 Cu, and corners with 1 Na and 2 Tl.", "The formation energy is relative to bcc Na, hcp Tl, fcc Cu, trigonal Te and O₂ molecules.", "The relaxed crystal is itself among the listed phases, one from the Materials Project, and the Materials Project or the COD lists a sample in its space group.", "Without a U, the gap in r²SCAN of a compound with moments on an open d shell can be several times too narrow."]}, "run_times": {"relaxation_and_ground_state": ["The learned potential PET-MAD, first guess at the structure, which DFT may not use (22 atoms): 15 s on 4 vCPUs (AMD EPYC).", "Our DFT code, r²SCAN single point, 2 runs (22 atoms): 15 s (60 k-points, light settings) and 28 s (36 k-points, spin-polarised) on 4 vCPUs (AMD EPYC).", "Our DFT code, r²SCAN single point, 19 runs (spin-polarised): from 9 s (22 atoms, 64 k-points, light settings) to 32 s (22 atoms, 192 k-points) on 16 vCPUs (AMD EPYC), summing to 5.9 min.", "Our DFT code, r²SCAN relaxation, 4 runs (spin-polarised): from 26 s (22 atoms, 135 k-points, 2 steps) to 65 s (44 atoms, 72 k-points, 5 steps) on 16 vCPUs (AMD EPYC), summing to 2.6 min.", "Our DFT code, r²SCAN single point with band energies, 3 runs (44 atoms, spin-polarised): from 22 s (16 k-points, bands at 11 k-points) to 90 s (72 k-points, bands at 59 k-points) on 16 vCPUs (AMD EPYC), summing to 2.7 min.", "Our DFT code, r²SCAN+SOC single point with band energies (44 atoms, 16 k-points, bands at 11 k-points): 12 min on 16 vCPUs (AMD EPYC).", "Together these used 6.2 vCPU-hours."]}}